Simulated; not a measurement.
{"formula": "MnNiP2", "space_group": "Pmn2_1", "property": "Bader charges", "method": {"name": "r²SCAN, with Bader's analysis of the density", "program": "our DFT code", "known_error": "In our tests on over 100 crystals, our DFT code's and VASP's mean charges of an element differed by 0.01 e in the median, and by about 0.3 e at most, in perchlorates, where our DFT code's match a calculation with all the electrons."}, "notes": ["A Bader charge is not an oxidation state: in a salt it's usually smaller, and in an alloy it also counts how the atoms share the space.", "Our own script averages the atoms' charges, and gives any maximum of the density on a bond between two like atoms of a non-metal or metalloid to those atoms.", "Electrons between the atoms, as in an electride, count as an atom's unless the density has a maximum there.", "The remaining notes are on the crystal's structure and ground state.", "r²SCAN can give a metal moments that are too large, or that the real one lacks, and can choose the wrong order."], "values": {"mean_charges_e": {"Mn": 0.76, "Ni": 0.22, "P": -0.49}, "mean_basin_volumes_Å3": {"Mn": 9.3, "Ni": 9.9, "P": 14.9}}, "structure": {"cell": {"a": 3.27, "b": 5.165, "c": 5.796}, "sites": [["Mn", "2a", 0, 0.2445, 0], ["Ni", "2a", 0, 0.7439, 0.0943], ["P", "2a", 0, 0.0519, 0.3728], ["P", "2a", 0, 0.5496, 0.7196]], "relaxed_in": "r²SCAN", "starting_structure": "a calculated one from the Open Quantum Materials Database"}, "ground_state": {"method": "r²SCAN", "program": "our DFT code", "energy_above_hull_meV_per_atom": 50, "magnetic_order": "antiferromagnetic"}, "run_times": {"this_property": ["Our DFT code, r²SCAN single point with Bader charges (8 atoms, 924 k-points, spin-polarised): 45 s on 16 vCPUs (AMD EPYC)."]}}